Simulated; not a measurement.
{"formula": "Y4SnTe3", "space_group": "Cmmm", "property": "Mössbauer parameters", "of": {"nucleus": "119Sn"}, "method": {"name": "r²SCAN+rVV10", "program": "dft", "known_error": "In our tests its isomer shifts missed 27 measured ones by 0.12 mm/s on average, and its splittings were typically a quarter off, and too large for tin(II)."}, "notes": ["The parameters are for atoms at rest. Velocities are for the γ ray of 23.87 keV. The splitting has the sign of eQVzz, for the excited level's tabulated quadrupole moment Q of −132 mb (Stone, IAEA, INDC(NDS)-0833, 2021).", "The isomer shift is against CaSnO₃ or SnO₂, from the density at the nucleus by a straight line that is fitted to the measured shifts of 27 sites. How well it ranks similar crystals hasn't been tested.", "Spin–orbit coupling is left out, which can move the gradients at and beside Sn and Te. In our tests it moved some heavy elements' by next to nothing, and Bi's in Bi₂Se₃ by over half.", "Where the asymmetry is near 1, the signs and Vzz's axis say little."], "values": {"sites": {"Sn": {"isomer_shift_mm_per_s": 1.84, "quadrupole_splitting_mm_per_s": 0.07, "Vzz_1e21_V_per_m2": 0.75, "asymmetry": 0.99}}}, "structure": {"cell": {"a": 8.735, "b": 12.336, "c": 4.359}, "sites": [["Y", "4g", 0.2615, 0, 0], ["Y", "4j", 0, 0.2568, 0.5], ["Sn", "2c", 0.5, 0, 0.5], ["Te", "2d", 0, 0, 0.5], ["Te", "4e", 0.25, 0.25, 0]], "relaxed_in": "r²SCAN+rVV10", "starting_structure": "a calculated one from the Alexandria database"}, "ground_state": {"method": "r²SCAN+rVV10", "program": "dft", "energy_above_hull_meV_per_atom": 4, "magnetic_order": "none"}, "notes_on_the_results": {"notes": ["At Sn the asymmetry is so near 1 that the quadrupole splitting and Vzz have no sign.", "By Löwdin's projections, Sn's valence shell holds 1.36 s and 3.43 p electrons, of which the p orbital along the axis of Vzz holds 1.15 electrons, and the two across it 1.14 each on average. These counts move charge from anions to cations, so they compare only between sites with like neighbours, and to about 0.03 electron. In our tests an imbalance of under 0.2 electron followed the gradient poorly. In a few test crystals an s electron was worth about +3.6 mm/s of shift, and a p electron −0.4."]}, "run_times": {"this_property": ["r²SCAN+rVV10 single point with electric field gradients, 2 runs (8 atoms): 16 s (864 k-points) and 24 s (1,920 k-points) on 16 vCPUs (AMD EPYC).", "r²SCAN+rVV10 single point (8 atoms, 384 k-points): 12 s on 16 vCPUs (AMD EPYC).", "Together these used 14 vCPU-minutes."]}}